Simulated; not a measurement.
{"formula": "MgAl2(AsO4)2(OH)2·8H2O", "space_group": "P-1", "property": "refractive index and optical absorption", "method": {"name": "r²SCAN by independent particles, moved to HSE06's gap, without excitons, local fields, phonons or spin–orbit coupling", "program": "dft", "known_error": "In our tests on 54 crystals with direct gaps over 1.2 eV, it missed the refractive index measured below the gap by 3% on average, while Abbe numbers were about a quarter too high, and absorption near the edge was often only half the measured."}, "notes": ["The onsets share the error of HSE06's gap. In our tests on 19 crystals other than halides to which it gave over 6 eV, HSE06 missed the measured gap, mostly an edge of absorption, by 0.65 eV on average, and was usually too narrow.", "The remaining notes are on the crystal's structure and ground state.", "The gap in r²SCAN is typically 20 to 30% too narrow, by our tests."], "values": {"refractive_index_at_long_wavelengths": 1.56, "electronic_permittivity": 2.44, "refractive_index_at_589_nm": 1.57, "refractive_index_at_589_nm_by_polarisation": {"at 29° from c": 1.56, "at 48° from a": 1.57, "at 30° from b": 1.58}, "birefringence_at_long_wavelengths": 0.019, "birefringence_at_589_nm": 0.02, "abbe_number": 72, "onset_of_direct_absorption_at_1_per_μm_eV": 6.87, "onset_above_band_gap_eV": 0.57, "onset_of_direct_absorption_at_10_per_μm_eV": 7.4, "direct_absorption_at_589_nm_per_μm": 0, "efficiency_of_an_ideal_solar_cell_0.5_μm_thick_by_direct_absorption_percent": 0.0}, "structure": {"cell": {"a": 5.381, "b": 6.982, "c": 10.35, "alpha": 97.6, "beta": 101.93, "gamma": 110.14}, "sites": [["Mg", "1a", 0, 0, 0], ["Al", "1f", 0.5, 0, 0.5], ["Al", "1h", 0.5, 0.5, 0.5], ["H", "2i", 0.0628, 0.585, 0.2588], ["H", "2i", 0.0933, 0.6492, 0.8193], ["H", "2i", 0.183, 0.671, 0.5124], ["H", "2i", 0.1927, 0.3955, 0.9492], ["H", "2i", 0.3147, 0.9426, 0.2046], ["H", "2i", 0.3141, 0.4046, 0.1014], ["H", "2i", 0.3403, 0.5037, 0.722], ["H", "2i", 0.4158, 0.3127, 0.6751], ["H", "2i", 0.4743, 0.9974, 0.8804], ["As", "2i", 0.0169, 0.9268, 0.6664], ["O", "2i", 0.1055, 0.5103, 0.8069], ["O", "2i", 0.1033, 0.9052, 0.828], ["O", "2i", 0.1295, 0.3134, 0.4366], ["O", "2i", 0.1876, 0.9356, 0.3496], ["O", "2i", 0.2441, 0.3139, 0.0121], ["O", "2i", 0.3095, 0.061, 0.6272], ["O", "2i", 0.329, 0.9547, 0.113], ["O", "2i", 0.3731, 0.7157, 0.5085], ["O", "2i", 0.4808, 0.4686, 0.6866]], "relaxed_in": "r²SCAN", "starting_structure": "a measured one from the Crystallography Open Database"}, "ground_state": {"method": "r²SCAN", "program": "dft", "energy_above_hull_meV_per_atom": 0, "magnetic_order": "none"}, "notes_on_the_results": {"notes": ["Every transition is moved up by 1.26 eV, which makes the least direct gap 6.39 eV, as in HSE06. The band gap in HSE06 is 6.30 eV, and without phonons nothing is absorbed between the two.", "The transition across r²SCAN's least direct gap, at Γ, is forbidden or nearly so: its Kane energy 2|p|²/m is under 0.01 eV. The first transition at that point whose mean Kane energy is 1 eV or more lies 0.47 eV higher.", "Direct absorption that is under 1 per μm, but can still matter in a thick piece, begins at the least direct gap of 6.39 eV.", "Some polarisation reaches 1 per μm at 6.73 eV, and at 7.01 eV all of them do, a spread of 0.28 eV. The first polarisation lies at 16° from b and the last at 11° from a, 67° apart.", "Up to 13 eV, the mean ε₂, smoothed, has peaks of 1.2 at 8.4 eV and 2.1 at 11.4 eV."]}, "run_times": {"this_property": ["HSE06 single point with band energies (41 atoms, 18 k-points, bands at 6 k-points): 24 s on 16 vCPUs (AMD EPYC).", "r²SCAN single point with independent-particle optics, 2 runs (41 atoms, 60 k-points): 16 s (1 k-point for the optics, 64 empty bands) and 4.5 min (91 empty bands) on 16 vCPUs (AMD EPYC).", "Together these used 82 vCPU-minutes."]}}